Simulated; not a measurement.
{"formula": "Tb2Mn3Cu9P7", "space_group": "P-6", "property": "magnetic ground state among collinear orders", "method": {"name": "r²SCAN", "program": "our DFT code", "known_error": "On metals of V to Ni other than oxides and halides in our tests, it told rightly whether a magnet has a net moment or is an antiferromagnet in 82 of 96, made strong magnets' net moments 14% too large on average, and gave moments to 13 of 22 that have no magnetic order. Its competing phases and elements may have used any of our builds. Put on one zero, their energies agreed within 0.13 meV per atom in nine of ten, but about one magnetic run in fifty ended in another state."}, "notes": ["The moments are spins alone, and a site's is that within a sphere whose radius is about 0.4 of its atom's shortest bond.", "A label such as Cu1 counts that element's sites, in the structure's order.", "Moments that are too large can reverse the polarisation's sign, as they do in iron.", "Tb is calculated as trivalent, with its 4f electrons held in the core, so their moment and levels are left out. Its PAW file is pslibrary's, regenerated with an added f projector that was set by agreement with VASP.", "In our tests r²SCAN made most magnetic metals' net moments too large, a few by over half. A weak moment can be several times too large, and even a large one may not be real."], "caution": "Some of these results are doubtful; see the notes after them.", "structure": {"cell": {"a": 9.529, "c": 3.78}, "sites": [["Tb", "1a", 0, 0, 0], ["Tb", "1d", "1/3", "2/3", 0.5], ["Mn", "3j", 0.4464, 0.2055, 0], ["Cu", "3j", 0.0959, 0.7219, 0], ["Cu", "3k", 0.0448, 0.2855, 0.5], ["Cu", "3k", 0.5004, 0.4495, 0.5], ["P", "1f", "2/3", "1/3", 0.5], ["P", "3j", 0.0826, 0.4596, 0], ["P", "3k", 0.2468, 0.2062, 0.5]], "relaxed_in": "r²SCAN", "starting_structure": "a measured one from the Crystallography Open Database"}, "values": {"magnetic_order_without_4f_moments": "ferrimagnetic", "kind_of_order_is_decided_in_this_method": false, "net_moment_without_4f_moments_μB_per_formula_unit": 4.83, "magnetisation_without_4f_moments_T": 0.19, "site_moments_without_4f_moments_μB": {"Mn": [3.93, -3.83], "Cu1": [0.03, 0.0], "Cu2": [0.03, 0.0], "Cu3": [0.05, 0.02], "P1": 0.04, "P2": 0.02, "P3": [0.04, -0.01]}, "spin_polarisation_at_fermi_level_percent_without_4f_moments": -1, "list_of_orders": [{"order": "spins opposed in 2/3 of the Mn–Mn pairs at 3.25 Å, none at 3.79 Å and none at 6.32 Å", "energy_meV_per_magnetic_atom": -150}, {"order": "the ground state's order (spins opposed in 2/3 of the Mn–Mn pairs at 3.25 Å, none at 3.79 Å and 2/3 at 6.32 Å)", "energy_meV_per_magnetic_atom": -149}, {"order": "spins opposed in none of the Mn–Mn pairs at 3.25 Å, all at 3.79 Å and 2/3 at 6.32 Å", "energy_meV_per_magnetic_atom": -134}, {"order": "spins opposed in none of the Mn–Mn pairs at 3.25 Å, all at 3.79 Å and none at 6.32 Å", "energy_meV_per_magnetic_atom": -126}, {"order": "parallel spins", "energy_meV_per_magnetic_atom": 0}]}, "ground_state": {"method": "r²SCAN", "program": "our DFT code", "energy_above_hull_meV_per_atom": 0}, "notes_on_the_results": {"notes": ["By their coarse meshes of k-points, the list's energies can be several meV off.", "The polarisation is averaged over about 0.1 eV, and is negative since it favours the minority spin.", "The magnetic order is undecided, since the lowest states are too close to rank with confidence. One of them has opposed spins and no net moment, and the values are for another. Spins are opposed in 2/3 of the Mn–Mn pairs at 3.16 Å and in none at 3.78 Å.", "No state is clearly lower than this one, of those found from eight collinear starts. The list's distances and energies, per Mn, are from rougher runs with fewer k-points, on the structure relaxed from parallel spins. With the two compared states relaxed and with the full k-points, this state lies 158 meV per Mn below parallel spins. The list leaves out further states, from −109 up.", "By our own fit to the orders' energies, the couplings compete. So a non-collinear order, which this search leaves out, is likely to be lower.", "In its magnetic order, a distortion shifts atoms by up to 0.03 Å, which is averaged out in the structure that is given."]}}